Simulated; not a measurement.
{"formula": "Sr3SbP", "space_group": "Pnma", "property": "large polarons", "method": {"name": "r²SCAN+rVV10, by Fröhlich's model and Feynman's solution of it, from the band masses, the Born charges and the vibrations at Γ, with the response to a field in r²SCAN", "program": "dft", "known_error": "In our tests on six simple semiconductors and halides, the electrons' coupling lay within 20% of the value that follows from measurements in five (listed by Devreese, arXiv:cond-mat/0004497) and was half of it in CuCl (whose measured phonon we took from memory), and holes, edges of d or f bands and compounds of Pb, Bi or Po weren't tested."}, "notes": ["Spin–orbit coupling is left out. Where an edge is made of the levels of Sb, other than s levels, it can change that carrier's mass severalfold, and the other values change with the mass.", "Masses are in electron masses, at the polar phonons' energy from each band edge, and α is the Fröhlich coupling. The model leaves out short-range forces, which can trap a carrier whatever its α.", "The remaining notes are on the crystal's structure and ground state.", "The gap in r²SCAN+rVV10 is typically 20 to 30% too narrow, by our tests."], "caution": "Some of these results are doubtful; see the notes after them.", "values": {"electron_frohlich_coupling": 1.16, "electron_polaron_binding_meV": 21, "electron_polaron_mass_m_e": 0.3, "hole_frohlich_coupling": 1.92, "hole_polaron_binding_meV": 37, "hole_polaron_mass_m_e": 1.1, "mean_longitudinal_polar_phonon_meV": 18}, "structure": {"cell": {"a": 8.293, "b": 11.159, "c": 7.808}, "sites": [["Sr", "4c", 0.0502, 0.25, 0.117], ["Sr", "8d", 0.1942, 0.0588, 0.6906], ["Sb", "4c", 0.428, 0.25, 0.9783], ["P", "4a", 0, 0, 0]], "relaxed_in": "r²SCAN+rVV10", "starting_structure": "a guess, made by putting other elements into another crystal's structure, and relaxing or resizing it with learned potentials"}, "ground_state": {"method": "r²SCAN+rVV10", "program": "dft", "energy_above_hull_meV_per_atom": 0, "magnetic_order": "none"}, "notes_on_the_results": {"notes": ["ε∞ is 7.11 and ε₀ is 17.4, and 1/ε∞ − 1/ε₀, as a mean over directions, is 0.0821. The longitudinal polar modes that screen most lie between 7 and 35 meV. One mean stands for them only roughly.", "Electrons, at Γ: the conductivity mass is 0.24, and α uses ⟨√m⟩² = 0.24. Summed over the polar modes, α is 1.16, and with a mean phonon of 18 meV the length √(ħ/2mω) is 29.8 Å. The polaron is bound by 21.2 meV, and its mass is 0.30.", "Holes, at Γ: the conductivity mass is 0.66, and α uses ⟨√m⟩² = 0.71. Summed over the polar modes, α is 1.92, and with a mean phonon of 19 meV the length √(ħ/2mω) is 17.0 Å. The polaron is bound by 36.6 meV, and its mass is 1.1. With the band's anisotropy, the coupling adds to the polaron's mass, to first order, as α = 2.64 would in a round band. By direction and band, the masses run from about 0.22 to 1.9 or more, so one mass stands for them only roughly.", "Each band within 0.12 eV of an edge is calculated out to 0.4 Å⁻¹ from it, and interpolated smoothly between the calculated directions. The conductivity mass is from the carriers' mean squared speed in those bands, by Boltzmann's weights. Their kT is set to two fifths of the phonons' energy, so that a parabolic band's current would be carried at that energy.", "For the coupling and the range of masses, a band is taken as a parabola in each direction, which understates α and the polaron's mass where it flattens further out. Where it doesn't reach the phonons' energy, the parabola is fitted where it comes nearest to that, and is rough. In the coupling, a split-off band counts by its Boltzmann factor at 300 K, or is left out if it's over 0.04 eV away and flat in some direction. A polaron's mass is the conductivity mass times the factor that Feynman's whole solution gives for the ellipsoid that best fits its band.", "With so narrow a calculated gap, ε∞ and a light band's mass can be far off, and the polarons' values with them.", "The remaining notes are on the crystal's structure and ground state.", "Learned potentials relaxed some other structures of this formula and put them higher, and DFT didn't calculate them, so one may still be lower."]}, "run_times": {"this_property": ["r²SCAN+rVV10 finite-difference Γ-point phonons with their ground state (20 atoms, 36 k-points): 3.9 min on 16 vCPUs (Intel Xeon).", "r²SCAN DFPT permittivity and Born charges with their ground state (20 atoms, 36 k-points, further k-points of its own for the field's response): 1.9 min on 16 vCPUs (Intel Xeon).", "r²SCAN+rVV10 single point with band energies (20 atoms, 18 k-points, bands at 56 k-points): 41 s on 16 vCPUs (Intel Xeon).", "r²SCAN+rVV10 single point with band energies (20 atoms, 18 k-points, bands at 5 k-points): 25 s on 4 vCPUs (Intel Xeon).", "Together these used 1.8 vCPU-hours."]}}